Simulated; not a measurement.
{"formula": "ScN", "space_group": "Fm-3m", "property": "core-level binding energy in X-ray photoemission", "of": {"line": "N 1s"}, "method": {"name": "HSE06 without the valence electrons' spin–orbit coupling, with a core electron taken out of one atom in a supercell of 54 atoms, and the valence electrons relaxed (ΔSCF)", "program": "dft", "known_error": "In our tests without moments, this calculation in HSE06 missed 25 measured lines of B to Ti by 0.45 eV on average, mostly on the low side."}, "notes": ["The hole leaves the supercell charged. The DFT code adds 0.24 eV for its periodic images, with the electrons' permittivity of 10.2 that it gives in r²SCAN.", "Counted from the valence band's top, an energy tells as much of that top as of the atom's charge, and a spectrum that is counted from the Fermi level would lie higher.", "The energies are the calculation's own, with no measured line to set their scale. In the supercell, the DFT code's search for a lower state of the electrons was off. Satellites, vibrations and surfaces are left out."], "caution": "The crystal's structure or ground state is in some doubt; see the notes after the results.", "structure": {"cell": {"a": 4.498}, "sites": [["Sc", "4a", 0, 0, 0], ["N", "4b", 0.5, 0.5, 0.5]], "relaxed_in": "r²SCAN", "starting_structure": "a measured one from the Crystallography Open Database"}, "values": {"binding_energy_from_the_valence_band_top_eV": 394.25, "counted_from": "the valence band's top"}, "ground_state": {"method": "r²SCAN", "program": "dft", "energy_above_hull_meV_per_atom": 0, "magnetic_order": "none"}, "notes_on_the_results": {"notes": ["The same calculation in plain r²SCAN gives 395.09 eV. Part of that difference is the core's own, and alike in all of the element's crystals.", "The remaining notes are on the crystal's structure and ground state.", "In r²SCAN, a gap as narrow as this crystal's is often half the real one, or less."]}, "run_times": {"this_property": ["HSE06 single point (2 atoms, 432 k-points): 7 s on 16 vCPUs (AMD EPYC).", "r²SCAN DFPT permittivity and Born charges with their ground state (2 atoms, 11×11×11 k-mesh, 14×14×14 k-mesh for the density and further k-points of its own for the field's response): 11 s on 4 vCPUs (AMD EPYC).", "pydefect, image-charge correction: 2 s on 4 vCPUs (AMD EPYC).", "HSE06 ΔSCF core-level binding energy from a ground state and a spin-polarised core-hole run (54 atoms, 16 k-points): 6.5 min on 16 vCPUs (AMD EPYC).", "r²SCAN single point (2 atoms, 432 k-points): 5 s on 4 vCPUs (AMD EPYC).", "r²SCAN ΔSCF core-level binding energy from a ground state and a spin-polarised core-hole run (54 atoms, 16 k-points): 22 s on 16 vCPUs (AMD EPYC).", "Together these used 1.9 vCPU-hours."]}}